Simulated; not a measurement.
{"formula": "Na2Ti3O7", "space_group": "P2_1/m", "property": "the optical frequencies, with the atoms that move in each", "method": {"name": "lattice dynamics at Γ, starting from the crystal as relaxed in revPBE+D3", "program": "our DFT code", "run_in": "revPBE+D3", "as_run": ["Our DFT code calculated the vibrations at Γ by perturbation theory in revPBE+D3, for the relaxed crystal."], "in_general": "The harmonic frequencies at the zone centre of the primitive cell are calculated in the ground state's own method and magnetic order, for a metal or an insulator. They leave out the longitudinal shift, anharmonicity and the rest of the zone, so they can't show that a crystal is stable. Against 15 or more crystals' measurements, r²SCAN's and HSE06's highest frequency was typically 2 or 3% off, more if soft. Our DFT code gives the force constants, or VASP the forces on displaced atoms, from which our own scripts take them. The scripts impose the crystal's symmetry and the acoustic sum rule, and find the modes."}, "notes": ["Our DFT code calculated the vibrations at Γ by perturbation theory in revPBE+D3, for the relaxed crystal."], "values": {"lowest_optical_vibration_at_Γ_in_cm⁻¹": 82, "highest_vibration_at_Γ_without_the_longitudinal_shift_in_cm⁻¹": 896}, "structure": {"cell": {"a": 8.529, "b": 3.798, "c": 9.118, "beta": 101.8}, "sites": [["Na", "2e", -0.0017, 0.25, 0.1579], ["Na", "2e", 0.1854, 0.25, 0.5878], ["Ti", "2e", 0.5292, 0.25, 0.2803], ["Ti", "2e", 0.6486, 0.25, 0.9867], ["Ti", "2e", 0.7515, 0.25, 0.6774], ["O", "2e", 0.3002, 0.25, 0.3157], ["O", "2e", 0.4126, 0.25, 0.0418], ["O", "2e", 0.5143, 0.25, 0.7536], ["O", "2e", 0.646, 0.25, 0.4644], ["O", "2e", 0.7211, 0.25, 0.1904], ["O", "2e", 0.8289, 0.25, 0.911], ["O", "2e", 0.9466, 0.25, 0.6513]], "relaxed_in": "revPBE+D3", "starting_structure": "a measured one from the Crystallography Open Database"}, "notes_on_the_results": {"notes": ["Optical vibrations at Γ in cm⁻¹, each with the element that has the largest share of its kinetic energy: 82 (87% Na), 85 (87% Na), 100 (41% Ti), 111 (67% Ti), 116 (44% Na), 120 (85% Na), 121 (73% Na), 122 (81% Na), 140 (61% Na), 148 (52% O), 155 (47% Na), 157 (54% O), 160 (68% Na), 166 (74% Ti), 170 (43% Na), 190 (66% Ti), 192 (57% Ti), 192 (42% O), 208 (36% Na), 215 (79% O), 219 (47% O), 221 (83% O), 227 (51% O), 232 (56% Na), 235 (65% Na), 243 (66% O), 247 (70% O), 252 (67% O), 255 (37% Na), 267 (67% O), 269 (58% Ti), 276 (50% Ti), 276 (78% O), 277 (80% O), 283 (75% O), 285 (59% O), 290 (80% O), 301 (63% O), 304 (68% O), 311 (49% O), 323 (70% O), 335 (50% O), 337 (83% O), 369 (79% O), 372 (84% O), 383 (96% O), 400 (71% O), 426 (89% O), 431 (88% O), 450 (95% O), 463 (90% O), 466 (86% O), 467 (94% O), 483 (83% O), 508 (94% O), 533 (69% O), 542 (82% O), 559 (72% O), 564 (96% O), 604 (98% O), 629 (99% O), 652 (68% O), 669 (69% O), 699 (89% O), 725 (88% O), 808 (79% O), 827 (81% O), 873 (78% O), 896 (83% O). In a polar crystal these are the transverse frequencies.", "Each element's frequency in cm⁻¹, if one of its atoms moved in every primitive cell, all in step, with the other atoms held, as a root mean square over sites and directions: Na 177, Ti 343 and O 456. That leaves out the forces between an atom and its own copies, the nearest 3.8 Å away, so an atom that moved alone could be far faster. The root mean square of all the frequencies at Γ, with the three acoustic ones as zero, is 395 cm⁻¹."]}, "run_times": {"this_calculation": ["Our DFT code, revPBE+D3 DFPT Γ-point phonons with their ground state (24 atoms, 36 k-points): 5.6 min on 16 vCPUs (Intel Xeon)."]}}